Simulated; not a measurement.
{"formula": "LiAg2CuCl6", "space_group": "P1", "property": "relaxed structure and formation energy", "method": {"name": "r²SCAN+U (U = 3 eV on Cu)", "program": "dft", "known_error": "On oxides, oxysalts and halides of mono- and divalent Cu in our tests, each left out of the fit of its elements' energies, it missed measured formation enthalpies by 0.02 eV per atom on average. Its competing phases and elements may have used any of our builds. Put on one zero, their energies agreed within 0.13 meV per atom in nine of ten, but about one magnetic run in fifty ended in another state."}, "notes": ["A learned potential took the relaxation's first steps, and DFT finished it. No distortion of lower symmetry was looked for, except any that an order of spins or orbitals brings, so the crystal may be unstable against one.", "The hull is built from a list of measured and predicted phases of these elements, in the same method. Most of those were relaxed by a learned potential and then loosely by DFT, which in a few left the potential's cell as it was.", "The energies of the metals with a U, and of O₂, F₂ and Cl₂, each have a shift that is fitted to measured formation enthalpies.", "A label such as Ag1 counts that element's sites, in the structure's order.", "The formation energy is relative to bcc Li, fcc Ag, Cu's fitted energy and Cl₂'s fitted energy.", "Our list of phases has no other structure of this formula, so none was compared.", "Its gap is called direct or indirect in the zone of the magnetic cell, which is twice as large as the crystal's primitive cell and folds its bands.", "r²SCAN+U can choose the wrong magnetic order, or give one to a crystal that really has none.", "Where Cu is beyond divalent, the gap and the moments can be false: r²SCAN with a U gave both to LaCuO₃, whose films are paramagnetic metals (Wang et al., arXiv:2504.07369, 2025)."], "caution": "Some of these results are doubtful; see the notes after them.", "values": {"formation_energy_eV_per_atom": -0.889, "energy_above_hull_meV_per_atom": 42, "band_gap_eV": 0.2, "gap_is_direct": false, "least_direct_gap_eV": 0.32, "density_g_per_cm3": 3.78, "volume_Å3_per_atom": 21.91, "magnetic_order": "antiferromagnetic", "kind_of_order_is_decided_in_this_method": true, "net_moment_μB_per_formula_unit": 0.0, "dimensions_of_bonding": 3, "is_polar": true, "nearest_neighbours_Å": {"Cu–Cl": 2.27, "Li–Cl": 2.43, "Ag–Cl": 2.46}, "neighbours": {"Li": "5 Cl (4 at 2.43 to 2.57 and 1 at 2.90 Å) [1 more Cl at 3.23 Å]", "Ag1": "6 Cl at 2.55 to 2.91 Å [AgCl₆ octahedron, uneven bonds, angles 71 to 106°]", "Ag2": "6 Cl (4 at 2.46 to 2.54 and 2 at 2.93 to 3.00 Å) [AgCl₆ octahedron, uneven bonds, angles 78 to 98°]", "Cu": "6 Cl (4 at 2.27 to 2.35 and 2 at 2.90 to 3.01 Å) [CuCl₆ octahedron, uneven bonds, angles 84 to 94°]", "Cl1": "1 Cu at 2.30 Å, 1 Li at 2.47 Å and 2 Ag at 2.70 and 2.93 Å", "Cl2 and Cl5": "2 Ag at 2.46 to 2.73 Å, 1 Li at 2.43 to 2.57 Å and 1 Cu at 2.90 to 3.01 Å", "Cl3": "1 Cu at 2.35 Å, 1 Li at 2.51 Å and 2 Ag at 2.54 and 2.91 Å", "Cl4": "1 Cu at 2.27 Å, 2 Ag at 2.55 and 3.00 Å and 1 Li at 2.90 Å", "Cl6": "1 Cu at 2.31 Å and 2 Ag at 2.51 and 2.70 Å"}, "shortest_distances_of_other_pairs_Å": {"Ag–Cu": 3.44, "Li–Ag": 3.47}, "lowest_mixture_of_other_formulas": [{"formula": "CuCl2", "space_group": "C2/m", "share_of_atoms": 0.3, "formation_energy_eV_per_atom": -0.75, "structure_is_from": "the Materials Project"}, {"formula": "Ag3Cl5", "space_group": "C2/m", "share_of_atoms": 0.267, "formation_energy_eV_per_atom": -0.569, "structure_is_by_analogy": true}, {"formula": "Ag3Cl4", "space_group": "P-1", "share_of_atoms": 0.233, "formation_energy_eV_per_atom": -0.613, "structure_is_by_analogy": true}, {"formula": "LiCl", "space_group": "Fm-3m", "share_of_atoms": 0.2, "formation_energy_eV_per_atom": -2.059, "structure_is_from": "the Materials Project"}], "energy_above_that_mixture_meV_per_atom": 42}, "structure": {"cell": {"a": 6.372, "b": 6.415, "c": 6.777, "alpha": 69.08, "beta": 63.21, "gamma": 64.81}, "sites": [["Li", "1a", 0, 0, 0], ["Ag", "1a", 0.2604, 0.2787, 0.1409], ["Ag", "1a", 0.775, 0.797, 0.6031], ["Cu", "1a", 0.45, 0.4705, 0.5638], ["Cl", "1a", 0.0957, 0.3727, 0.805], ["Cl", "1a", 0.1628, 0.8762, 0.3233], ["Cl", "1a", 0.3775, 0.6899, 0.8137], ["Cl", "1a", 0.5512, 0.2452, 0.3217], ["Cl", "1a", 0.6969, 0.0441, 0.8513], ["Cl", "1a", 0.8129, 0.5638, 0.3525]], "relaxed_in": "r²SCAN+U (U = 3 eV on Cu)", "before_relaxation": {"source": "a calculated one from the Alexandria database", "space_group": "P1", "cell": {"a": 6.418, "b": 6.595, "c": 6.848, "alpha": 71.32, "beta": 63.74, "gamma": 65.91}, "sites": [["Li", "1a", 0, 0, 0], ["Ag", "1a", 0.2473, 0.2699, 0.1551], ["Ag", "1a", 0.7607, 0.7989, 0.6199], ["Cu", "1a", 0.4339, 0.461, 0.5905], ["Cl", "1a", 0.0814, 0.3749, 0.8298], ["Cl", "1a", 0.1274, 0.8893, 0.3233], ["Cl", "1a", 0.3647, 0.6895, 0.8249], ["Cl", "1a", 0.5135, 0.2551, 0.3454], ["Cl", "1a", 0.6777, 0.0371, 0.8847], ["Cl", "1a", 0.7987, 0.534, 0.3895]]}}, "notes_on_the_results": {"notes": ["Through its 5 Cl, Li shares edges with 3 Ag, and corners with 4 Ag and 5 Cu. Through its 6 Cl, Ag1 shares a face with 1 Cu, edges with 2 Li, and corners with 1 Li, 6 Ag (Ag–Cl–Ag 120 to 133°) and 3 Cu. Through its 6 Cl, Ag2 shares edges with 1 Li and 3 Cu, and corners with 3 Li and 6 Ag (Ag–Cl–Ag 120 to 133°). Through its 6 Cl, Cu shares a face with 1 Ag, edges with 3 Ag, and corners with 5 Li and 3 Ag.", "Occupations of the d shells' natural orbitals, out of 1 for each spin, with U = 3 eV on Cu: Cu, majority 1.00 × 3, 0.99 × 2 and minority 1.00 × 3, 0.99, 0.48.", "The electrons with a U may settle in several states, and this is the lowest that a search found in this cell.", "The crystal has moments on Ag, which has no U, and in our tests on such compounds so narrow a gap in r²SCAN+U was typically a seventh of HSE06's."]}, "run_times": {"relaxation_and_ground_state": ["The learned potential PET-MAD, first guess at the structure, which DFT may not use (10 atoms): 16 s on 4 vCPUs (AMD EPYC).", "r²SCAN+U single point, 2 runs (10 atoms, 48 k-points, spin-polarised): 27 to 38 s each on 4 vCPUs (Intel Xeon).", "r²SCAN+U single point, 26 runs: from 10 s (10 atoms, 150 k-points, light settings) to 3.3 min (10 atoms, 448 k-points, spin-polarised) on 16 vCPUs, summing to 17 min.", "r²SCAN+U search for the lowest filling of the orbitals, 2 runs (spin-polarised, light settings): 24 s (10 atoms, 12 k-points) and 60 s (20 atoms, 8 k-points) on 4 vCPUs (Intel Xeon).", "r²SCAN+U relaxation, 2 runs (spin-polarised): 72 s (10 atoms, 180 k-points, 8 steps) and 3.7 min (20 atoms, 224 k-points, 7 steps) on 16 vCPUs (Intel Xeon).", "r²SCAN+U single point with band energies, 3 runs (20 atoms, 224 k-points, spin-polarised): from 75 s (bands at 15 k-points) to 4.0 min (bands at 180 k-points) on 16 vCPUs (Intel Xeon), summing to 7.2 min.", "Together these used 7.9 vCPU-hours."]}}